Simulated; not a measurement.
{"formula": "MgS", "space_group": "Fm-3m", "property": "the elastic constants, and the bulk, shear and Young's moduli", "method": {"name": "small strains, starting from the crystal as relaxed in BEEF-vdW", "program": "VASP 6.6.1", "run_in": "BEEF-vdW", "as_run": ["VASP strained the relaxed crystal, in BEEF-vdW."], "in_general": "The cell is strained slightly along each independent direction, its atoms are relaxed, and the elastic constants are read from the stresses, in the ground state's own method and magnetic order. The moduli are Hill's means for a dense polycrystal at 0 K. They say how a perfect crystal gives at first, and nothing of when it yields or breaks. Our DFT code, VASP or ABINIT gives the forces and stresses, and our own scripts fit the constants to them. Outside our DFT code they also relax the atoms, and they correct VASP's stress for its cutoff."}, "notes": ["VASP strained the relaxed crystal, in BEEF-vdW."], "structure": {"cell": {"a": 5.249}, "sites": [["Mg", "4a", 0, 0, 0], ["S", "4b", 0.5, 0.5, 0.5]], "relaxed_in": "BEEF-vdW", "starting_structure": "a measured one from the Crystallography Open Database"}, "values": {"bulk_modulus_in_GPa": 74, "shear_modulus_in_GPa": 53, "Young's_modulus_in_GPa": 128}, "notes_on_the_results": {"notes": ["Elastic constants in GPa (atoms relaxed under strains of about 1%): C₁₁ = 137, C₁₂ = 42.6, C₄₄ = 57.1.", "A polycrystal, by Hill's mean: bulk modulus 74.0 GPa, shear modulus 52.8 GPa, Young's modulus 128 GPa, Poisson's ratio 0.21."]}, "run_times": {"this_calculation": ["The learned potential PET-OMat, finite-difference Hessian to precondition DFT's relaxation, 2 runs (2 atoms): 2 s each on 4 vCPUs (AMD EPYC).", "VASP, BEEF-vdW relaxation in a fixed cell for the elastic constants, 2 runs (2 atoms, 8×8×8 k-mesh, 1 step): 16 to 17 s each on 16 vCPUs (Intel Xeon).", "Together these used 9.1 vCPU-minutes."]}}